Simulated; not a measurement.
{"material": "Pm-3m TbMg(110) on Cmcm ZrSi₂(001)", "family": "joints between two conductors", "design": {"substrate": "ZrSi2", "film": "TbMg", "fit": 1}, "method": "One abrupt interface between two stoichiometric slabs in vacuum, at 0 K, with the film strained to the substrate. Indices are on the axes of each space group's standard setting. Each crystal was relaxed beforehand in r²SCAN+rVV10 in VASP. The learned potential PET-MAD ranked its faces and endings, and with D3 chose the arrangement, and but for magnetic metals and some other magnets set the film's thinning and inner displacements and each slab's far face, which DFT holds as they are. r²SCAN+rVV10 in our DFT code (PAW, 480 eV, dipole correction) relaxed up to 6 Å on each side of the interface, and the same atoms of each slab alone, for up to three pairs of endings. The values are those of the pair with the highest work of separation less the cost of its two cuts, which is the potential's less what the bare slabs gain in DFT.", "check_against_measurements": {"summary": "The works were compared with published values for 30 pairs. The 6 pairs of solid elements, whose values rest on estimated surface energies, were 0.27 J/m² off (root mean square), but the 24 of a metal on a carbide, nitride or boride, mostly measured as liquid drops and then raised by 28% (the median by which the solid metals' calculated surface energies exceed their liquids' measured surface tensions), were 1.3 J/m² too high on average, and their differences hardly beat predicting none (1.15 against 1.26 J/m²). The work functions of 41 faces, nearly all of elements, were 0.31 eV off, and 0.11 eV too low on average. Works between other compounds, and the distance, are unchecked. About a fifth of the library was added after this comparison: most of its magnets, ordered alloys and semimetals, every crystal of over 24 atoms, and those with Pr, Nd or a noble gas.", "properties": {"work of separation": {"bar": "missed, with an error in a change of 1.18 J/m², against a bar of 0.45 and 1.44 for predicting no change", "least_change_taken_as_resolved": "1.45 J/m²"}, "contact potential": {"bar": "missed, with an error in a change of 0.41 eV, against a bar of 0.30 and 0.82 for predicting no change", "least_change_taken_as_resolved": "0.45 eV"}}}, "known_limit": "Where our DFT code holds a lanthanide's 4f shell in the core, it uses pslibrary's PAW files with an added f projector. That projector was set by agreement with VASP, so a repeat in VASP isn't wholly independent.", "warnings": ["The 4f electrons of Tb are held in the core, as for a trivalent atom, by pslibrary's PAW files with an added f projector that was set by agreement with VASP.", "Nothing tests whether the two crystals would react, or whether this interface could be grown. Other faces, endings or oxygen contents can give very different values."], "substrate": {"formula": "ZrSi2", "space_group": "Cmcm", "lattice_lengths_A": [3.682, 14.811, 3.664], "face": "(001)", "cells_in_the_ending": 1, "outer_planes_before_relaxing": "ZrSi₂, ZrSi₂ at 1.8 Å", "bare_work_function_eV": 4.44}, "film": {"formula": "TbMg", "space_group": "Pm-3m", "lattice_lengths_A": [3.788, 3.788, 3.788], "face": "(110)", "cells_in_the_ending": 1, "outer_planes_before_relaxing": "TbMg, TbMg at 2.7 Å", "note": "The lattice lengths are the unstrained crystal's, and the bare levels the strained film's.", "bare_work_function_eV": 3.66}, "fit": "4 cells of TbMg(110) on 3 of ZrSi₂(001), with [1-1-2] along [310], in 81.8 Å² and 103 atoms; the film is strained by +3.1% and −2.3% in the plane and +0.7% along its normal", "values": {"work_of_separation_J_per_m2": 2.45, "shortest_distance_across_A": 2.59, "contact_potential_eV": -0.78}, "standard_errors": {}, "definitions": {"work_of_separation_J_per_m2": "The energy to part the interface into two relaxed slabs, with the film still strained.", "shortest_distance_across_A": "The shortest distance between an atom of the substrate and one of the film.", "contact_potential_eV": "The film's work function less the substrate's, on the bare faces that join."}, "search": ["the learned potential PET-MAD, with D3's dispersion, relaxed 32 placings, and has a work of separation of 2.66 J/m² for this one", "ZrSi₂ ends, before relaxing and in one cell of its face, in ZrSi₂, ZrSi₂ at 1.8 Å", "TbMg ends, before relaxing and in one cell of its face, in TbMg, TbMg at 2.7 Å", "the potential has no spin, and was given Y in place of Tb"], "other_endings": [], "bonding": "shortest distance across 2.59 Å (Mg–Si, the film's atom first); contacts within 1.17 times their covalent radii and 0.7 Å of both atoms' shortest: Mg–Si 7.3 per nm² at 2.59–2.85 Å, Tb–Si 12.2 per nm² at 2.75–3.27 Å, Tb–Zr 4.9 per nm² at 3.04–3.50 Å, Mg–Zr 2.4 per nm² at 3.14–3.17 Å", "structure": {"cell_A": [[5.523, 7.406, 0.0], [-5.523, 7.406, 0.0], [0.0, 0.0, 38.4]], "symbols": "Zr Si Si Zr Si Si Zr Si Si Zr Si Si Zr Si Si Zr Si Si Zr Si Si Zr Si Si Zr Si Si Zr Si Si Zr Si Si Zr Si Si Zr Si Si Zr Si Si Zr Si Si Zr Si Si Zr Si Si Zr Si Si Zr Si Si Zr Si Si Zr Si Si Tb Mg Tb Mg Tb Mg Tb Mg Tb Mg Tb Mg Tb Mg Tb Mg Tb Mg Tb Mg Tb Mg Tb Mg Tb Mg Tb Mg Tb Mg Tb Mg Tb Mg Tb Mg Tb Mg Tb Mg", "substrate_atoms": 63, "positions_from_the_learned_potential_A": [[1.84, 8.95, 7.27], [-3.68, 6.88, 7.03], [0.0, 11.03, 7.34], [0.0, 13.27, 8.95], [0.0, 8.13, 9.02], [1.84, 11.11, 8.98], [1.84, 8.97, 10.87], [-3.68, 6.6, 10.84], [0.0, 11.12, 10.88], [0.0, 13.25, 12.68], [0.0, 8.18, 12.68], [1.84, 11.11, 12.68], [1.86, 8.96, 14.48], [-3.69, 6.63, 14.52], [-0.0, 11.12, 14.5], [0.03, 13.23, 16.4], [0.03, 8.22, 16.3], [1.84, 11.11, 16.34], [1.98, 8.91, 18.01], [-3.66, 7.01, 18.31], [0.07, 10.99, 18.18], [-1.84, 8.95, 7.27], [3.69, 6.88, 7.03], [1.84, 3.62, 7.34], [1.84, 5.86, 8.95], [-3.68, 8.13, 9.02], [-1.84, 11.11, 8.98], [-1.84, 8.97, 10.87], [3.68, 6.6, 10.84], [1.84, 3.71, 10.88], [1.84, 5.84, 12.68], [-3.68, 8.18, 12.68], [-1.84, 11.11, 12.68], [-1.84, 8.98, 14.49], [3.68, 6.55, 14.49], [1.85, 3.71, 14.5], [1.81, 5.82, 16.4], [-3.72, 8.22, 16.3], [-1.84, 11.13, 16.38], [-1.84, 8.99, 18.02], [3.68, 6.56, 18.39], [1.77, 3.58, 18.18], [0.0, 1.54, 7.27], [0.0, 6.88, 7.03], [-1.84, 3.62, 7.34], [-1.84, 5.86, 8.95], [3.68, 8.13, 9.02], [0.0, 3.7, 8.98], [0.0, 1.57, 10.87], [0.0, 6.6, 10.84], [-1.84, 3.71, 10.88], [-1.84, 5.84, 12.68], [3.68, 8.18, 12.68], [-0.0, 3.7, 12.68], [-0.02, 1.56, 14.48], [0.0, 6.63, 14.52], [-1.84, 3.72, 14.5], [-1.84, 5.9, 16.35], [3.68, 7.98, 16.31], [-0.0, 3.71, 16.34], [-0.14, 1.51, 18.01], [-0.02, 7.01, 18.31], [-1.84, 3.71, 17.94], [0.94, 1.79, 31.17], [-1.82, 7.35, 31.37], [-1.82, 9.2, 28.66], [-4.58, 7.35, 28.55], [0.93, 1.79, 25.9], [-1.83, 7.35, 25.9], [-1.83, 9.18, 23.2], [-4.64, 7.28, 23.19], [-4.14, 9.17, 20.62], [-1.84, 6.79, 20.3], [0.94, 12.9, 31.17], [-1.82, 3.65, 31.37], [-1.82, 5.5, 28.66], [0.94, 11.05, 28.55], [0.93, 12.9, 25.9], [-1.83, 3.65, 25.9], [-1.83, 5.52, 23.22], [0.96, 11.12, 23.15], [0.56, 13.02, 20.24], [-1.85, 3.48, 20.55], [0.94, 9.2, 31.17], [3.7, 7.35, 31.37], [3.7, 9.2, 28.66], [0.94, 7.35, 28.55], [0.93, 9.2, 25.9], [3.69, 7.35, 25.9], [3.7, 9.23, 23.35], [0.98, 7.29, 23.19], [0.45, 9.18, 20.61], [3.68, 7.81, 20.65], [0.94, 5.5, 31.17], [-1.82, 11.05, 31.37], [3.7, 5.5, 28.66], [0.94, 3.65, 28.55], [0.93, 5.5, 25.9], [-1.83, 11.05, 25.9], [3.69, 5.45, 23.17], [0.91, 3.72, 23.15], [1.28, 5.61, 20.24], [-1.84, 11.19, 20.26]], "relaxed_positions_A": [[1.84, 8.95, 7.27], [-3.68, 6.88, 7.03], [0.0, 11.03, 7.34], [0.0, 13.27, 8.95], [0.0, 8.13, 9.02], [1.84, 11.11, 8.98], [1.84, 8.97, 10.87], [-3.68, 6.6, 10.84], [0.0, 11.12, 10.88], [0.0, 13.25, 12.68], [0.0, 8.18, 12.68], [1.84, 11.11, 12.68], [1.85, 8.95, 14.48], [-3.69, 6.62, 14.52], [-0.01, 11.12, 14.51], [0.03, 13.24, 16.42], [0.03, 8.19, 16.31], [1.84, 11.1, 16.35], [1.97, 8.91, 18.03], [-3.66, 6.97, 18.32], [0.08, 11.01, 18.21], [-1.84, 8.95, 7.27], [3.69, 6.88, 7.03], [1.84, 3.62, 7.34], [1.84, 5.86, 8.95], [-3.68, 8.13, 9.02], [-1.84, 11.11, 8.98], [-1.84, 8.97, 10.87], [3.68, 6.6, 10.84], [1.84, 3.71, 10.88], [1.84, 5.84, 12.68], [-3.68, 8.18, 12.68], [-1.84, 11.11, 12.68], [-1.84, 8.97, 14.5], [3.68, 6.56, 14.51], [1.85, 3.71, 14.51], [1.81, 5.83, 16.42], [-3.71, 8.19, 16.31], [-1.84, 11.13, 16.42], [-1.84, 8.99, 18.03], [3.68, 6.6, 18.37], [1.76, 3.61, 18.21], [0.0, 1.54, 7.27], [0.0, 6.88, 7.03], [-1.84, 3.62, 7.34], [-1.84, 5.86, 8.95], [3.68, 8.13, 9.02], [0.0, 3.7, 8.98], [0.0, 1.57, 10.87], [0.0, 6.6, 10.84], [-1.84, 3.71, 10.88], [-1.84, 5.84, 12.68], [3.68, 8.18, 12.68], [0.0, 3.7, 12.68], [-0.01, 1.54, 14.48], [0.01, 6.62, 14.52], [-1.84, 3.71, 14.51], [-1.84, 5.91, 16.37], [3.68, 8.02, 16.31], [0.0, 3.69, 16.35], [-0.13, 1.51, 18.03], [-0.03, 6.97, 18.32], [-1.84, 3.68, 17.94], [0.94, 1.8, 31.18], [-1.83, 7.35, 31.38], [-1.83, 9.2, 28.66], [-4.59, 7.35, 28.56], [0.93, 1.8, 25.91], [-1.83, 7.35, 25.91], [-1.83, 9.18, 23.2], [-4.62, 7.3, 23.22], [-4.15, 9.2, 20.65], [-1.84, 6.86, 20.39], [0.94, 12.9, 31.18], [-1.83, 3.65, 31.38], [-1.83, 5.5, 28.66], [0.94, 11.05, 28.56], [0.93, 12.9, 25.91], [-1.83, 3.65, 25.91], [-1.83, 5.53, 23.27], [0.96, 11.11, 23.19], [0.54, 13.04, 20.32], [-1.84, 3.55, 20.58], [0.94, 9.2, 31.18], [3.7, 7.35, 31.38], [3.7, 9.2, 28.66], [0.94, 7.35, 28.56], [0.93, 9.2, 25.91], [3.69, 7.35, 25.91], [3.7, 9.21, 23.36], [0.96, 7.3, 23.22], [0.47, 9.2, 20.65], [3.68, 7.83, 20.64], [0.94, 5.5, 31.18], [-1.83, 11.05, 31.38], [3.7, 5.5, 28.66], [0.94, 3.65, 28.56], [0.93, 5.5, 25.91], [-1.83, 11.05, 25.91], [3.69, 5.43, 23.21], [0.9, 3.71, 23.19], [1.3, 5.63, 20.32], [-1.84, 11.15, 20.31]], "largest_force_eV_per_A": 0.021}, "run_times": ["structure search with the learned potential PET-MAD and D3 (103 atoms): 99 s on 16 vCPUs (AMD EPYC).", "r²SCAN+rVV10 relaxation of a slab in our DFT code, 3 runs (40 to 103 atoms): 19 to 293 s each on 16 vCPUs (AMD EPYC, Intel Xeon).", "r²SCAN+rVV10 single point of a slab in our DFT code, 3 runs (40 to 103 atoms): 24 to 211 s each on 16 vCPUs (AMD EPYC, Intel Xeon)."]}